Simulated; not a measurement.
{"formula": "C8H7BF4O2Si", "space_group": "P-1", "property": "electric field gradients and quadrupole couplings", "method": {"name": "r²SCAN+rVV10", "program": "dft", "known_error": "In our tests on 74 crystals, 83 quadrupole couplings of various elements lay typically 10% from the measured ones, and within 25% four times in five, though small ones can be far off."}, "notes": ["The gradients are for atoms at rest. Vzz is the tensor's principal value of largest size. A coupling is the size of eQVzz/h, for the isotope's tabulated quadrupole moment Q (Stone, IAEA, INDC(NDS)-0833, 2021). A site's number counts its element's sites in the structure's order.", "Our tests had no ²H. Where water or a CH₃, NH₃ or NH₄ group turns, a measured coupling is an average, and can be far smaller.", "The remaining notes are on the crystal's structure and ground state.", "In a crystal of molecules, the gap in r²SCAN+rVV10 was typically 35 to 45% narrower than by G₀W₀ in our tests."], "caution": "Some of these results are doubtful; see the notes after them.", "structure": {"cell": {"a": 6.896, "b": 8.09, "c": 9.131, "alpha": 84.35, "beta": 88.15, "gamma": 83.45}, "sites": [["H", "2i", -0.0176, 0.2218, 0.0972], ["H", "2i", 0.0356, 0.0263, 0.202], ["H", "2i", 0.1468, 0.0629, 0.0272], ["H", "2i", 0.3592, 0.9119, 0.7197], ["H", "2i", 0.4285, 0.9951, 0.8801], ["H", "2i", 0.4877, 0.9243, 0.2931], ["H", "2i", 0.4978, 0.6467, 0.0494], ["Si", "2i", 0.3051, 0.1958, 0.2134], ["B", "2i", 0.3706, 0.5064, 0.1997], ["C", "2i", 0.0976, 0.1211, 0.1267], ["C", "2i", 0.1697, 0.3399, 0.6407], ["C", "2i", 0.1853, 0.2399, 0.5247], ["C", "2i", 0.2151, 0.5033, 0.6164], ["C", "2i", 0.2477, 0.2995, 0.3869], ["C", "2i", 0.2737, 0.5658, 0.477], ["C", "2i", 0.2927, 0.4664, 0.3614], ["C", "2i", 0.4783, 0.9611, 0.7711], ["O", "2i", 0.3724, 0.3707, 0.1175], ["O", "2i", 0.4359, 0.6514, 0.1474], ["F", "2i", 0.1096, 0.2827, 0.774], ["F", "2i", 0.1373, 0.0835, 0.5511], ["F", "2i", 0.2018, 0.5992, 0.7279], ["F", "2i", 0.3126, 0.7253, 0.4601]], "relaxed_in": "r²SCAN+rVV10", "starting_structure": "a measured one from the Crystallography Open Database"}, "values": {"sites": {"H1": {"Vzz_1e21_V_per_m2": 2.88, "asymmetry": 0.02, "isotope": "2H", "quadrupole_coupling_size_MHz": 0.199, "highest_NQR_line_MHz": 0.15}, "H2": {"Vzz_1e21_V_per_m2": 2.82, "asymmetry": 0.02, "isotope": "2H", "quadrupole_coupling_size_MHz": 0.195, "highest_NQR_line_MHz": 0.147}, "H3": {"Vzz_1e21_V_per_m2": 2.87, "asymmetry": 0.01, "isotope": "2H", "quadrupole_coupling_size_MHz": 0.198, "highest_NQR_line_MHz": 0.149}, "H4": {"Vzz_1e21_V_per_m2": 2.85, "asymmetry": 0.02, "isotope": "2H", "quadrupole_coupling_size_MHz": 0.197, "highest_NQR_line_MHz": 0.149}, "H5": {"Vzz_1e21_V_per_m2": 2.89, "asymmetry": 0.02, "isotope": "2H", "quadrupole_coupling_size_MHz": 0.2, "highest_NQR_line_MHz": 0.151}, "H6": {"Vzz_1e21_V_per_m2": 2.83, "asymmetry": 0.01, "isotope": "2H", "quadrupole_coupling_size_MHz": 0.195, "highest_NQR_line_MHz": 0.147}, "H7": {"Vzz_1e21_V_per_m2": 3.39, "asymmetry": 0.08, "isotope": "2H", "quadrupole_coupling_size_MHz": 0.234, "highest_NQR_line_MHz": 0.18}, "Si": {"Vzz_1e21_V_per_m2": 6.8, "asymmetry": 0.4}, "B": {"Vzz_1e21_V_per_m2": 2.88, "asymmetry": 0.42, "Vzz_axis": "at 90° to its shortest bond (to O)", "isotope": "11B", "quadrupole_coupling_size_MHz": 2.82, "highest_NQR_line_MHz": 1.45}, "C1": {"Vzz_1e21_V_per_m2": -0.82, "asymmetry": 0.15}, "C2": {"Vzz_1e21_V_per_m2": 4.01, "asymmetry": 0.67}, "C3": {"Vzz_1e21_V_per_m2": 3.93, "asymmetry": 0.8}, "C4": {"Vzz_1e21_V_per_m2": 4.23, "asymmetry": 0.55}, "C5": {"Vzz_1e21_V_per_m2": 2.77, "asymmetry": 0.63}, "C6": {"Vzz_1e21_V_per_m2": 3.94, "asymmetry": 0.87}, "C7": {"Vzz_1e21_V_per_m2": 2.56, "asymmetry": 0.88}, "C8": {"Vzz_1e21_V_per_m2": -0.89, "asymmetry": 0.48}, "O1": {"Vzz_1e21_V_per_m2": 6.81, "asymmetry": 0.15, "isotope": "17O", "quadrupole_coupling_size_MHz": 4.22, "highest_NQR_line_MHz": 1.26}, "O2": {"Vzz_1e21_V_per_m2": 9.98, "asymmetry": 0.1, "isotope": "17O", "quadrupole_coupling_size_MHz": 6.18, "highest_NQR_line_MHz": 1.85}, "F1": {"Vzz_1e21_V_per_m2": 28.5, "asymmetry": 0.17}, "F2": {"Vzz_1e21_V_per_m2": 28.0, "asymmetry": 0.13}, "F3": {"Vzz_1e21_V_per_m2": 28.5, "asymmetry": 0.15}, "F4": {"Vzz_1e21_V_per_m2": 28.0, "asymmetry": 0.18}}}, "ground_state": {"method": "r²SCAN+rVV10", "program": "dft", "energy_above_hull_meV_per_atom": 436, "magnetic_order": "none"}, "notes_on_the_results": {"notes": ["By Löwdin's projections, B's p orbital along the axis of Vzz holds 0.50 electrons, and the two across it 0.65 each on average. These counts move charge from anions to cations, so they compare only between sites with like neighbours, and to about 0.03 electron. In our tests an imbalance of under 0.2 electron followed the gradient poorly.", "Where the asymmetry is near 1, Vzz's sign and axis say little.", "The remaining notes are on the crystal's structure and ground state.", "Its volume ends 6% smaller than in the measured structure from which it began. The calculation leaves out thermal and zero-point expansion."]}, "run_times": {"this_property": ["r²SCAN+rVV10 single point with electric field gradients (46 atoms, 80 k-points): 15 s on 16 vCPUs (AMD EPYC).", "r²SCAN+rVV10 single point (46 atoms, 80 k-points): 31 s on 16 vCPUs (AMD EPYC).", "Together these used 12 vCPU-minutes."]}}